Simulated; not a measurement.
{"series": "Responses to fields and strains: Fluorite oxides with 1 Sc on cation sites and 1 P on cation sites, in a cell of 32 formula units, stress-free", "what_changes": "the host", "about": "These values are gathered from the members' own records, and the series may have further members that aren't given here. A pair of members is compared in the methods that have both. The methods disagree on it if two put it in opposite orders, each by more than any stated margin, and it's otherwise too close to tell if one is within that margin. Signs are counted likewise. A percentage is null where the mean size is within the margin. Agreement between methods doesn't show that they're right.", "quantities": [{"quantity": "the polar phase's mean static permittivity", "methods_and_checks": ["DFT, for one domain at 0 K, from structures that the learned potential PET-MAD proposed. Each functional has its own relaxations. Against measurements, the static permittivity of stress-free cells in r²SCAN+rVV10 had errors of −31 to +145% (8 values) in HfO2 and its alloys and −11 to +27% (6 values) in ZrO2 and its alloys."], "members": [{"member": "Hf0.5Zr0.5O2", "r²SCAN+rVV10": 23.1, "r²SCAN": 24.0, "PBEsol": 24.5, "LDA": 22.9, "HSE06": 23.3}, {"member": "HfO2", "r²SCAN+rVV10": 21.3, "r²SCAN": 22.1, "PBEsol": 22.7, "LDA": 21.4, "HSE06": 21.5}], "agreement": {"margin": 0.2, "all methods": {"on_each_member's_sign": {"agree": 2, "disagree": 0}, "on_each_pair's_order": {"agree": 1, "disagree": 0}}, "r²SCAN against r²SCAN+rVV10": {"on_each_member's_sign": {"agree": 2, "disagree": 0}, "on_each_pair's_order": {"agree": 1, "disagree": 0}, "mean_difference": 0.85, "mean_absolute_difference_as_percent_of_the_mean_size": 3.8, "mean_absolute_difference_in_changes_between_members_as_percent_of_their_mean_size": 5.6}, "PBEsol against r²SCAN+rVV10": {"on_each_member's_sign": {"agree": 2, "disagree": 0}, "on_each_pair's_order": {"agree": 1, "disagree": 0}, "mean_difference": 1.4, "mean_absolute_difference_as_percent_of_the_mean_size": 6.3, "mean_absolute_difference_in_changes_between_members_as_percent_of_their_mean_size": 0.0}, "LDA against r²SCAN+rVV10": {"on_each_member's_sign": {"agree": 2, "disagree": 0}, "on_each_pair's_order": {"agree": 1, "disagree": 0}, "mean_difference": -0.05, "mean_absolute_difference_as_percent_of_the_mean_size": 0.7, "mean_absolute_difference_in_changes_between_members_as_percent_of_their_mean_size": 16.7}, "HSE06 against r²SCAN+rVV10": {"on_each_member's_sign": {"agree": 2, "disagree": 0}, "on_each_pair's_order": {"agree": 1, "disagree": 0}, "mean_difference": 0.2, "mean_absolute_difference_as_percent_of_the_mean_size": 0.9, "mean_absolute_difference_in_changes_between_members_as_percent_of_their_mean_size": 0.0}}}, {"quantity": "the polar phase's e33, in C/m²", "methods_and_checks": ["DFT, for one domain at 0 K, from structures that the learned potential PET-MAD proposed. Each functional has its own relaxations. Signs are for an axis along the polarisation, as counted from the fluorite structure. This quantity wasn't checked against measurements in HfO2 or ZrO2."], "members": [{"member": "Hf0.5Zr0.5O2", "r²SCAN+rVV10": -1.36, "r²SCAN": -1.27, "PBEsol": -1.27, "LDA": -1.44, "HSE06": -1.26}, {"member": "HfO2", "r²SCAN+rVV10": -1.25, "r²SCAN": -1.19, "PBEsol": -1.18, "LDA": -1.31, "HSE06": -1.23}], "agreement": {"margin": 0.015, "all methods": {"on_each_member's_sign": {"agree": 2, "disagree": 0}, "on_each_pair's_order": {"agree": 1, "disagree": 0}}, "r²SCAN against r²SCAN+rVV10": {"on_each_member's_sign": {"agree": 2, "disagree": 0}, "on_each_pair's_order": {"agree": 1, "disagree": 0}, "mean_difference": 0.075, "mean_absolute_difference_as_percent_of_the_mean_size": 5.7, "mean_absolute_difference_in_changes_between_members_as_percent_of_their_mean_size": 27.3}, "PBEsol against r²SCAN+rVV10": {"on_each_member's_sign": {"agree": 2, "disagree": 0}, "on_each_pair's_order": {"agree": 1, "disagree": 0}, "mean_difference": 0.08, "mean_absolute_difference_as_percent_of_the_mean_size": 6.1, "mean_absolute_difference_in_changes_between_members_as_percent_of_their_mean_size": 18.2}, "LDA against r²SCAN+rVV10": {"on_each_member's_sign": {"agree": 2, "disagree": 0}, "on_each_pair's_order": {"agree": 1, "disagree": 0}, "mean_difference": -0.07, "mean_absolute_difference_as_percent_of_the_mean_size": 5.4, "mean_absolute_difference_in_changes_between_members_as_percent_of_their_mean_size": 18.2}, "HSE06 against r²SCAN+rVV10": {"on_each_member's_sign": {"agree": 2, "disagree": 0}, "on_each_pair's_order": {"agree": 1, "disagree": 0}, "mean_difference": 0.06, "mean_absolute_difference_as_percent_of_the_mean_size": 4.6, "mean_absolute_difference_in_changes_between_members_as_percent_of_their_mean_size": 72.7}}}, {"quantity": "the polar phase's d33 with its plane clamped, in pm/V", "methods_and_checks": ["DFT, for one domain at 0 K, from structures that the learned potential PET-MAD proposed. Each functional has its own relaxations. Signs are for an axis along the polarisation, as counted from the fluorite structure. This quantity wasn't checked against measurements in HfO2 or ZrO2."], "members": [{"member": "Hf0.5Zr0.5O2", "r²SCAN+rVV10": -3.74, "r²SCAN": -3.5, "PBEsol": -3.62, "LDA": -3.95, "HSE06": -3.42}, {"member": "HfO2", "r²SCAN+rVV10": -3.3, "r²SCAN": -3.16, "PBEsol": -3.26, "LDA": -3.48, "HSE06": -3.26}], "agreement": {"margin": 0.05, "all methods": {"on_each_member's_sign": {"agree": 2, "disagree": 0}, "on_each_pair's_order": {"agree": 1, "disagree": 0}}, "r²SCAN against r²SCAN+rVV10": {"on_each_member's_sign": {"agree": 2, "disagree": 0}, "on_each_pair's_order": {"agree": 1, "disagree": 0}, "mean_difference": 0.19, "mean_absolute_difference_as_percent_of_the_mean_size": 5.4, "mean_absolute_difference_in_changes_between_members_as_percent_of_their_mean_size": 22.7}, "PBEsol against r²SCAN+rVV10": {"on_each_member's_sign": {"agree": 2, "disagree": 0}, "on_each_pair's_order": {"agree": 1, "disagree": 0}, "mean_difference": 0.08, "mean_absolute_difference_as_percent_of_the_mean_size": 2.3, "mean_absolute_difference_in_changes_between_members_as_percent_of_their_mean_size": 18.2}, "LDA against r²SCAN+rVV10": {"on_each_member's_sign": {"agree": 2, "disagree": 0}, "on_each_pair's_order": {"agree": 1, "disagree": 0}, "mean_difference": -0.195, "mean_absolute_difference_as_percent_of_the_mean_size": 5.5, "mean_absolute_difference_in_changes_between_members_as_percent_of_their_mean_size": 6.8}, "HSE06 against r²SCAN+rVV10": {"on_each_member's_sign": {"agree": 2, "disagree": 0}, "on_each_pair's_order": {"agree": 1, "disagree": 0}, "mean_difference": 0.18, "mean_absolute_difference_as_percent_of_the_mean_size": 5.1, "mean_absolute_difference_in_changes_between_members_as_percent_of_their_mean_size": 63.6}}}, {"quantity": "the tetragonal phase's mean static permittivity", "methods_and_checks": ["DFT, for one domain at 0 K, from structures that the learned potential PET-MAD proposed. Each functional has its own relaxations. Against measurements, the static permittivity of stress-free cells in r²SCAN+rVV10 had errors of −31 to +145% (8 values) in HfO2 and its alloys and −11 to +27% (6 values) in ZrO2 and its alloys."], "members": [{"member": "Hf0.5Zr0.5O2", "r²SCAN+rVV10": 49.1, "r²SCAN": 95.1, "PBEsol": 52.3, "LDA": 40.4, "HSE06": 65.2}, {"member": "HfO2", "note": "In r²SCAN, PBEsol and HSE06 the tetragonal cell has distorted with the cell's own period, and only 60 to 73% of the Hf and Zr that could have eight bonds keep them. That can halve its permittivity. The other methods are in a less distorted form. In r²SCAN+rVV10 the tetragonal cell would deform if it were wholly free, so its permittivity is only that of a held cell. The other methods weren't tested for that. The tetragonal phase's ions don't respond linearly to fields of ±1 MV/cm in r²SCAN+rVV10, so its linear values may hold only for much smaller ones.", "PBEsol": 45.0, "LDA": 43.6, "HSE06": 38.6}]}, {"quantity": "the monoclinic phase's mean static permittivity", "methods_and_checks": ["DFT, for one domain at 0 K, from structures that the learned potential PET-MAD proposed. Each functional has its own relaxations. Against measurements, the static permittivity of stress-free cells in r²SCAN+rVV10 had errors of −31 to +145% (8 values) in HfO2 and its alloys and −11 to +27% (6 values) in ZrO2 and its alloys."], "members": [{"member": "Hf0.5Zr0.5O2", "r²SCAN+rVV10": 18.6, "r²SCAN": 19.1, "PBEsol": 19.5, "LDA": 18.5, "HSE06": 18.5}, {"member": "HfO2", "r²SCAN+rVV10": 16.9, "r²SCAN": 17.3, "PBEsol": 17.8, "LDA": 17.0, "HSE06": 16.7}], "agreement": {"margin": 0.2, "all methods": {"on_each_member's_sign": {"agree": 2, "disagree": 0}, "on_each_pair's_order": {"agree": 1, "disagree": 0}}, "r²SCAN against r²SCAN+rVV10": {"on_each_member's_sign": {"agree": 2, "disagree": 0}, "on_each_pair's_order": {"agree": 1, "disagree": 0}, "mean_difference": 0.45, "mean_absolute_difference_as_percent_of_the_mean_size": 2.5, "mean_absolute_difference_in_changes_between_members_as_percent_of_their_mean_size": 5.9}, "PBEsol against r²SCAN+rVV10": {"on_each_member's_sign": {"agree": 2, "disagree": 0}, "on_each_pair's_order": {"agree": 1, "disagree": 0}, "mean_difference": 0.9, "mean_absolute_difference_as_percent_of_the_mean_size": 5.1, "mean_absolute_difference_in_changes_between_members_as_percent_of_their_mean_size": 0.0}, "LDA against r²SCAN+rVV10": {"on_each_member's_sign": {"agree": 2, "disagree": 0}, "on_each_pair's_order": {"agree": 1, "disagree": 0}, "mean_difference": 0.0, "mean_absolute_difference_as_percent_of_the_mean_size": 0.6, "mean_absolute_difference_in_changes_between_members_as_percent_of_their_mean_size": 11.8}, "HSE06 against r²SCAN+rVV10": {"on_each_member's_sign": {"agree": 2, "disagree": 0}, "on_each_pair's_order": {"agree": 1, "disagree": 0}, "mean_difference": -0.15, "mean_absolute_difference_as_percent_of_the_mean_size": 0.8, "mean_absolute_difference_in_changes_between_members_as_percent_of_their_mean_size": 5.9}}}]}